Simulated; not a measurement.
{"material": "amorphous Sc₀.₈Sm₀.₂O₀.₉₁N₀.₃₉ on 4H-SiC", "family": "amorphous insulators on GaN and silicon carbide", "design": {"channel": "4H-SiC", "host": "Sc", "guest": "Sm", "share": 0.2, "nitrogen": 0.3}, "what": "one cell of amorphous Sc₀.₈Sm₀.₂O₀.₉₁N₀.₃₉", "formula": "Sc37Sm9N18O42", "method": "Quenched from the melt with the learned potential PET-MAD, which also gave the vibrations, and relaxed with its cell in r²SCAN (our DFT code). The gap with vibrations is from one snapshot, so its difference from the gap at rest is noisy. A gap is at Γ. It passes over one filled level for every 20 anions, and up to as many empty ones that are spread over fewer than ten atoms. The optical permittivity is from r²SCAN in VASP.", "check_against_measurements": {"summary": "Barriers for holes were compared with 18 photoemission values from three groups, mostly of simple oxides on GaN. A change of insulator within one group's values was 0.63 eV off, against 1.03 eV for predicting no change, but among the metal oxides alone it was hardly better than predicting no change. Barriers for electrons failed the same check (1.6 eV off, no better than no change), and oxynitrides, the interface's own dipole and the other properties are unchecked.", "properties": {"barrier for holes": {"bar": "missed, with an error in a change of 0.63 eV, where 0.5 was allowed and predicting no change gives 1.03", "least_change_taken_as_resolved": "0.65 eV"}}, "failed": {"barrier for electrons": "an error in a change of 1.63 eV, against a bar of 0.50 and 1.60 for predicting no change"}}, "known_limit": "Against 12 measured cases on GaN and SiC, ten of this method's conduction edges were within about 0.8 eV, as often high as low. MgO's was about 3 eV too low, and that of an oxide of Al and Ti 1.5 eV too high. So a change in the barrier for electrons between insulators was no better than predicting none. Where our DFT code holds a lanthanide's 4f shell in the core, it uses pslibrary's PAW files with an added f projector. That projector was set by agreement with VASP, so a repeat in VASP isn't wholly independent.", "caveats": ["The learned potential treated Sm as Y. DFT has Sm with its 4f shell in the core, so the edges leave out any 4f levels.", "By our own rule, a cell is partly crystallised if its cations' strongest Bragg peak is over half a perfect crystal's. Glassy ones have 0.15 to 0.4 of it, and some lie between.", "The hybrid's gaps of these glasses can miss those of real films by about 2 eV either way. Silica's is 9.9 eV against a measured 8.9 (Afanas'ev and Stesmans, 2000), and MgO's barriers on GaN are 2.3 eV for holes and 0.1 for electrons, against a measured 1.2 and 2.8 (Supardan and colleagues, 2019)."], "quench_ps": 13.8, "partly_crystallised": false, "gap_ev": {"r2scan": 2.974, "hse06": 3.883, "dielectric_dependent_pbe0": 4.228, "dielectric_dependent_pbe0_with_vibrations": 3.826}, "cations": {"Sc": {"anions_around": 5.351, "median_bond_angstrom": 2.127}, "Sm": {"anions_around": 6.222, "median_bond_angstrom": 2.383}}, "largest_force_left_ev_angstrom": 0.044, "structure_from_learned_potential": {"lattice_angstrom": [[11.302, 0.0, 0.0], [0.0, 11.302, 0.0], [0.0, 0.0, 11.302]], "sites_fractional": [["O", 0.9057, 0.9226, 0.7803], ["O", 0.512, 0.9125, 0.2546], ["O", 0.4448, 0.5455, 0.641], ["Sm", 0.7942, 0.3818, 0.0592], ["N", 0.3507, 0.2042, 0.244], ["O", 0.8447, 0.2288, 0.1515], ["Sc", 0.0361, 0.0413, 0.685], ["Sc", 0.2269, 0.0146, 0.8706], ["Sc", 0.0598, 0.7332, 0.4704], ["O", 0.822, 0.7146, 0.9958], ["Sc", 0.7455, 0.1, 0.4667], ["O", 0.7953, 0.9368, 0.111], ["N", 0.3116, 0.8463, 0.9287], ["Sc", 0.8307, 0.471, 0.7852], ["Sc", 0.733, 0.0946, 0.1897], ["O", 0.3877, 0.122, 0.5231], ["Sc", 0.6486, 0.3441, 0.3292], ["Sm", 0.3421, 0.6706, 0.5332], ["O", 0.638, 0.982, 0.542], ["O", 0.4689, 0.6795, 0.3657], ["Sc", 0.5533, 0.4807, 0.989], ["Sc", 0.5646, 0.6792, 0.712], ["Sc", 0.4784, 0.2649, 0.1295], ["Sm", 0.924, 0.8956, 0.9759], ["N", 0.9863, 0.4117, 0.6733], ["N", 0.1, 0.9857, 0.003], ["Sc", 0.0613, 0.4393, 0.4953], ["O", 0.6445, 0.8307, 0.7707], ["O", 0.224, 0.3453, 0.5239], ["N", 0.4414, 0.2937, 0.7084], ["Sc", 0.9999, 0.7782, 0.7314], ["O", 0.0761, 0.1459, 0.2845], ["O", 0.1228, 0.2882, 0.0567], ["O", 0.1438, 0.4319, 0.322], ["Sc", 0.8934, 0.8613, 0.2551], ["N", 0.7543, 0.7441, 0.2766], ["Sc", 0.4954, 0.537, 0.2563], ["N", 0.1431, 0.1601, 0.7687], ["O", 0.3426, 0.1002, 0.9932], ["Sc", 0.3785, 0.4456, 0.7865], ["N", 0.6912, 0.2466, 0.6099], ["O", 0.8634, 0.254, 0.8076], ["O", 0.6776, 0.7372, 0.5646], ["Sc", 0.686, 0.7727, 0.0917], ["Sc", 0.8843, 0.2678, 0.6032], ["Sc", 0.4278, 0.7205, 0.0073], ["Sc", 0.3062, 0.9548, 0.6006], ["N", 0.5441, 0.8561, 0.9987], ["O", 0.9082, 0.7945, 0.5785], ["N", 0.4189, 0.3574, 0.9661], ["Sc", 0.2456, 0.4133, 0.0344], ["O", 0.9055, 0.6256, 0.7361], ["Sc", 0.9759, 0.6189, 0.0299], ["Sc", 0.759, 0.8871, 0.6529], ["O", 0.2045, 0.4412, 0.8479], ["O", 0.014, 0.7761, 0.1271], ["Sm", 0.6106, 0.8113, 0.3978], ["Sm", 0.1954, 0.1128, 0.1381], ["N", 0.9562, 0.5933, 0.439], ["O", 0.3388, 0.4673, 0.1972], ["O", 0.155, 0.8987, 0.7267], ["O", 0.8378, 0.0194, 0.3312], ["Sc", 0.4312, 0.1884, 0.8656], ["Sc", 0.6926, 0.2417, 0.7947], ["O", 0.0302, 0.8783, 0.3714], ["O", 0.9442, 0.3183, 0.4356], ["O", 0.3726, 0.8843, 0.4528], ["O", 0.9003, 0.4929, 0.1735], ["Sc", 0.4909, 0.9119, 0.8219], ["O", 0.1567, 0.0549, 0.5453], ["Sc", 0.8281, 0.5781, 0.3129], ["Sc", 0.4556, 0.9799, 0.0883], ["N", 0.9069, 0.0916, 0.5656], ["Sm", 0.0468, 0.294, 0.8663], ["O", 0.573, 0.1195, 0.0912], ["O", 0.3095, 0.7086, 0.1481], ["O", 0.5889, 0.1032, 0.817], ["Sm", 0.0029, 0.3153, 0.2468], ["Sc", 0.523, 0.1293, 0.6375], ["O", 0.7188, 0.4911, 0.4246], ["N", 0.6141, 0.3994, 0.1557], ["Sc", 0.2537, 0.7576, 0.7852], ["N", 0.156, 0.6611, 0.6355], ["Sc", 0.1824, 0.8353, 0.0666], ["O", 0.6938, 0.5344, 0.6813], ["O", 0.4665, 0.5947, 0.8728], ["O", 0.2848, 0.9412, 0.184], ["O", 0.9352, 0.4659, 0.9303], ["O", 0.2167, 0.6958, 0.3766], ["Sc", 0.3117, 0.3451, 0.355], ["Sc", 0.2, 0.5817, 0.235], ["Sc", 0.0795, 0.5457, 0.7583], ["Sc", 0.2604, 0.2089, 0.6275], ["O", 0.136, 0.5465, 0.0782], ["Sc", 0.3464, 0.8128, 0.2932], ["N", 0.4863, 0.4018, 0.387], ["Sm", 0.5724, 0.4175, 0.5714], ["O", 0.5578, 0.6284, 0.1013], ["N", 0.6357, 0.1636, 0.3338], ["O", 0.6867, 0.4011, 0.8937], ["Sm", 0.4543, 0.0777, 0.3521], ["Sc", 0.0185, 0.0491, 0.4179], ["O", 0.0773, 0.7035, 0.8834], ["Sc", 0.8201, 0.6251, 0.5699], ["N", 0.4059, 0.7895, 0.6868], ["N", 0.3789, 0.0463, 0.7437]]}, "structure_after_r2scan": {"lattice_angstrom": [[10.992, -0.088, 0.352], [-0.088, 11.536, 0.119], [0.352, 0.119, 11.604]], "sites_fractional": [["O", 0.9114, 0.921, 0.7741], ["O", 0.5256, 0.9185, 0.2487], ["O", 0.4547, 0.546, 0.6426], ["Sm", 0.797, 0.3711, 0.0511], ["N", 0.3402, 0.2188, 0.2391], ["O", 0.8086, 0.2363, 0.1911], ["Sc", 0.0421, 0.0323, 0.6784], ["Sc", 0.2278, 0.0065, 0.87], ["Sc", 0.0667, 0.7366, 0.4633], ["O", 0.822, 0.7164, 0.0016], ["Sc", 0.744, 0.1038, 0.4779], ["O", 0.7962, 0.9367, 0.121], ["N", 0.3139, 0.8474, 0.9308], ["Sc", 0.8318, 0.4758, 0.7789], ["Sc", 0.7178, 0.0792, 0.2138], ["O", 0.3838, 0.1151, 0.5344], ["Sc", 0.6354, 0.3266, 0.302], ["Sm", 0.3507, 0.6696, 0.5327], ["O", 0.6402, 0.9903, 0.5715], ["O", 0.4805, 0.6861, 0.3532], ["Sc", 0.5479, 0.484, 0.9891], ["Sc", 0.5662, 0.6827, 0.7096], ["Sc", 0.4648, 0.2553, 0.1054], ["Sm", 0.9226, 0.8943, 0.9708], ["N", 0.9929, 0.4115, 0.6787], ["N", 0.1027, 0.9883, 0.0098], ["Sc", 0.0618, 0.4439, 0.4995], ["O", 0.6504, 0.8272, 0.7717], ["O", 0.2246, 0.3485, 0.5125], ["N", 0.4347, 0.2956, 0.7009], ["Sc", 0.0112, 0.7764, 0.7247], ["O", 0.0499, 0.1368, 0.2939], ["O", 0.1122, 0.2945, 0.0575], ["O", 0.1354, 0.4404, 0.3202], ["Sc", 0.8933, 0.8528, 0.2484], ["N", 0.7552, 0.7327, 0.2747], ["Sc", 0.5022, 0.5406, 0.2518], ["N", 0.1494, 0.1557, 0.7544], ["O", 0.3528, 0.1065, 0.0008], ["Sc", 0.386, 0.4491, 0.788], ["N", 0.697, 0.2445, 0.6171], ["O", 0.854, 0.257, 0.8195], ["O", 0.6831, 0.7437, 0.5661], ["Sc", 0.6821, 0.771, 0.1007], ["Sc", 0.8905, 0.2592, 0.6163], ["Sc", 0.43, 0.7216, 0.0087], ["Sc", 0.3119, 0.9495, 0.6065], ["N", 0.5499, 0.8567, 0.001], ["O", 0.9231, 0.8028, 0.5771], ["N", 0.4138, 0.3574, 0.9541], ["Sc", 0.2384, 0.4207, 0.0312], ["O", 0.9057, 0.6308, 0.7331], ["Sc", 0.9759, 0.6184, 0.0249], ["Sc", 0.7702, 0.8944, 0.6548], ["O", 0.2066, 0.4466, 0.845], ["O", 0.0171, 0.7727, 0.1204], ["Sm", 0.6226, 0.8308, 0.4016], ["Sm", 0.1832, 0.119, 0.1403], ["N", 0.9554, 0.5971, 0.4396], ["O", 0.3389, 0.482, 0.1888], ["O", 0.1643, 0.8975, 0.7408], ["O", 0.8083, 0.9843, 0.3533], ["Sc", 0.4149, 0.1902, 0.8558], ["Sc", 0.679, 0.2593, 0.7948], ["O", 0.0339, 0.8661, 0.3512], ["O", 0.9454, 0.3215, 0.4575], ["O", 0.3803, 0.8801, 0.4536], ["O", 0.8966, 0.4933, 0.1636], ["Sc", 0.4948, 0.909, 0.8253], ["O", 0.1487, 0.0017, 0.5341], ["Sc", 0.8328, 0.5739, 0.3095], ["Sc", 0.4636, 0.981, 0.0895], ["N", 0.9075, 0.0837, 0.5697], ["Sm", 0.0509, 0.2919, 0.8601], ["O", 0.5758, 0.1194, 0.1133], ["O", 0.3091, 0.7227, 0.1508], ["O", 0.5825, 0.1202, 0.8271], ["Sm", 0.9835, 0.3159, 0.2678], ["Sc", 0.5278, 0.1243, 0.6409], ["O", 0.725, 0.4523, 0.3835], ["N", 0.5989, 0.3924, 0.1374], ["Sc", 0.2579, 0.754, 0.7959], ["N", 0.1567, 0.6693, 0.6354], ["Sc", 0.187, 0.8458, 0.0823], ["O", 0.7055, 0.5286, 0.6634], ["O", 0.4599, 0.6001, 0.8742], ["O", 0.2915, 0.95, 0.1951], ["O", 0.9407, 0.4772, 0.9176], ["O", 0.2245, 0.6907, 0.3733], ["Sc", 0.3069, 0.3597, 0.3418], ["Sc", 0.1973, 0.5877, 0.2301], ["Sc", 0.08, 0.5477, 0.7606], ["Sc", 0.2759, 0.2293, 0.6235], ["O", 0.141, 0.5566, 0.0742], ["Sc", 0.3576, 0.8097, 0.2946], ["N", 0.4795, 0.4111, 0.3785], ["Sm", 0.5807, 0.4134, 0.5534], ["O", 0.5591, 0.6293, 0.0948], ["N", 0.6214, 0.1538, 0.3587], ["O", 0.6838, 0.4159, 0.8893], ["Sm", 0.4287, 0.0769, 0.3488], ["Sc", 0.014, 0.0226, 0.4227], ["O", 0.0766, 0.6989, 0.8749], ["Sc", 0.8295, 0.6396, 0.5751], ["N", 0.4123, 0.789, 0.6881], ["N", 0.3871, 0.0384, 0.7499]]}, "run_times": ["r²SCAN and HSE06 on the channel's crystal in our DFT code (8 atoms): 8 s on 16 vCPUs (Intel Xeon).", "melt, quench and vibrations of the glass with PET-MAD, 6 runs (106 atoms): 2,243 to 2,583 s each on 4 vCPUs (AMD EPYC).", "r²SCAN relaxation of the glass in our DFT code, 6 runs (106 atoms): 162 to 880 s each on 16 vCPUs (AMD EPYC, Intel Xeon).", "levels of the glass in our DFT code, once with HSE06 and twice with dielectric-dependent PBE0, 6 runs (106 atoms): 302 to 674 s each on 16 vCPUs (AMD EPYC, Intel Xeon).", "melt and quench of the insulator on the channel with PET-MAD, 10 runs (282 atoms): 1,189 to 2,084 s each on 16 vCPUs (AMD EPYC).", "r²SCAN relaxation of the stack in our DFT code, 10 runs (378 atoms): 289 to 754 s each on 16 vCPUs (AMD EPYC, Intel Xeon)."]}